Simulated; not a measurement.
{"formula": "C3H5N5O", "space_group": "P2_1/c", "property": "effective masses", "method": {"name": "r²SCAN+rVV10 without spin–orbit coupling or phonons, as the bare bands' conductivity masses, averaged over each edge's carriers at 300 K", "program": "The DFT code and BoltzTraP2 26.3.1", "known_error": "We have no test on crystals of molecules, whose masses depend strongly on the functional, and whose real carriers often hop as small polarons."}, "notes": ["A carrier's mass is the harmonic mean over directions.", "The distance to the next band is the least at one k-point, among the states within 0.1 eV of the edge.", "Coordinates of k are in the reciprocal axes of the conventional cell.", "The remaining notes are on the crystal's structure and ground state.", "In a crystal of molecules, the gap in r²SCAN+rVV10 was typically 35 to 45% narrower than by G₀W₀ in our tests."], "structure": {"cell": {"a": 4.714, "b": 9.59, "c": 11.639, "beta": 106.87}, "sites": [["C", "4e", 0.1998, 0.2257, 0.3736], ["C", "4e", 0.261, 0.5115, 0.871], ["C", "4e", 0.2645, 0.7336, 0.3883], ["H", "4e", 0.0995, 0.1506, 0.0759], ["H", "4e", 0.0454, 0.6221, 0.9673], ["H", "4e", 0.1531, 0.5314, 0.3951], ["H", "4e", 0.4784, 0.0793, 0.2618], ["H", "4e", 0.5163, 0.6014, 0.779], ["O", "4e", 0.4762, 0.715, 0.3467], ["N", "4e", 0.1029, 0.6307, 0.414], ["N", "4e", 0.1415, 0.1017, 0.4055], ["N", "4e", 0.1839, 0.6334, 0.9142], ["N", "4e", 0.2352, 0.1575, 0.8525], ["N", "4e", 0.4381, 0.5101, 0.8019]], "relaxed_in": "r²SCAN+rVV10", "starting_structure": "a measured one from the Crystallography Open Database"}, "values": {"electron_mass_mₑ": 1.6, "electron_masses_by_direction_mₑ": {"along b": 0.88, "at 15° from c": 1.9, "at 15° from the normal to the bc plane": 5.0}, "electron_density_of_states_mass_mₑ": 1.9, "effective_density_of_conduction_states_at_300_K_per_cm3": 6.4e+19, "conduction_bottom_at": "zone-boundary point k = (0.5, 0, 0)", "distance_to_the_next_conduction_band_eV": 0.07, "hole_mass_mₑ": 2.3, "hole_masses_by_direction_mₑ": {"along b": 1.5, "at 27° from the normal to the bc plane": 2.7, "at 8° from [10−1]": 4.2}, "hole_density_of_states_mass_mₑ": 2.4, "effective_density_of_valence_states_at_300_K_per_cm3": 9.2e+19, "valence_top_at": "zone-boundary point k = (0.5, 0, 0)", "distance_to_the_next_valence_band_eV": 0.0}, "ground_state": {"method": "r²SCAN+rVV10", "program": "dft", "energy_above_hull_meV_per_atom": 77, "magnetic_order": "none"}, "notes_on_the_results": {"notes": ["The remaining notes are on the crystal's structure and ground state.", "Its volume ends 5% smaller than in the measured structure from which it began. The calculation leaves out thermal and zero-point expansion."]}, "run_times": {"this_property": ["r²SCAN+rVV10 single point with band energies, 6 runs (56 atoms, 20 k-points): from 8 s (bands at 12 k-points) to 65 s (bands at 232 k-points) on 16 vCPUs, summing to 3.1 min.", "BoltzTraP2, band interpolation and Boltzmann transport (56 atoms, 6 bands, 516 irreducible k-points): 12 s on 4 vCPUs (AMD EPYC).", "Together these used 51 vCPU-minutes."]}}